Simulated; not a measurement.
{"formula": "Ca3SiO", "space_group": "Pnma", "property": "infrared spectrum", "method": {"name": "r²SCAN, from the harmonic vibrations at Γ and the Born charges", "program": "dft", "known_error": "In our tests of r²SCAN on 200 measured infrared and Raman lines of 41 crystals, half of the frequencies were within 1.6% and nine in ten within 7%, soft ones worst, but no intensity was compared with a measurement."}, "notes": ["By symmetry, the optical modes are 7Ag + 5B1g + 7B2g + 5B3g, seen in Raman spectra alone; 9B1u + 7B2u + 9B3u, seen in infrared spectra alone; and 8Au, seen in neither.", "The lines are at their harmonic, transverse frequencies. Stability away from Γ wasn't calculated. Only some are described one by one, mostly the strongest. Intensities are areas, averaged over directions and for a mole of the formula as it's written. A relative one has the largest as 100, and is null where symmetry forbids the line. Brackets give the direction of the field that is absorbed. Only the main shares of the kinetic energy are given. A line with no motion named may still stretch bonds."], "caution": "Some of these results are doubtful; see the notes after them.", "values": {"infrared_active_lines": 25, "strongest_line_cm-1": null}, "structure": {"cell": {"a": 6.638, "b": 9.397, "c": 6.656}, "sites": [["Ca", "4c", -0.0017, 0.25, 0.0343], ["Ca", "8d", 0.2362, 0.5176, 0.2638], ["Si", "4c", 0.0056, 0.25, 0.5007], ["O", "4a", 0, 0, 0]], "relaxed_in": "r²SCAN", "starting_structure": "a measured one from the Crystallography Open Database"}, "ground_state": {"method": "r²SCAN", "program": "dft", "energy_above_hull_meV_per_atom": 0, "magnetic_order": "none"}, "notes_on_the_results": {"notes": ["The response to a field didn't converge with the k-points. The DFT code puts the error of ε∞ at 1.8. So the spectrum's numbers are only as calculated, and none but the number of lines counts as a value.", "Of the other modes, the infrared spectrum allows those at 104, 133, 138, 142, 153 and 188 cm⁻¹, and forbids those at 30, 31, 55, 97, 133, 148, 149, 150, 152, 169, 181, 184, 200, 200, 201, 202, 206 and 213 cm⁻¹. 23 more, from 214 to 391 cm⁻¹, aren't listed.", "The Born charges, as means over directions and each element's atoms, are 2.35 for Ca, −3.90 for Si and −3.16 for O.", "The remaining notes are on the crystal's structure and ground state.", "In r²SCAN, a gap as narrow as this crystal's is often half the real one, or less."]}, "run_times": {"this_property": ["r²SCAN DFPT Γ-point phonons, permittivity and Born charges with their ground state (20 atoms, 96 k-points, 1,440-point k-mesh for the field's response in a reduced basis): 27 min on 16 vCPUs (Intel Xeon).", "r²SCAN DFPT permittivity and Born charges with their ground state (20 atoms, 392 k-points, 3,072-point k-mesh for the field's response in a reduced basis): 14 min on 32 vCPUs (AMD EPYC).", "Together these used 15 vCPU-hours."]}}